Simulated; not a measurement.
{"title": "SiH₂Cl₂(g) → SiHCl₂* + H*, at the two atoms of one dimer (bare Si and bare Si) on Si(001)-2×1, calculated in a cell of four dimers", "sort": "dissociative adsorption", "process": "epitaxy on Si from the vapour, or its doping, pretreatment or contamination", "equation": "SiH₂Cl₂(g) → SiHCl₂* + H*", "surface": "Si(001)-2×1, calculated in a cell of four dimers: rows of dimers, four to a cell. It is clean. The site is the two atoms of one dimer (Si and Si), which are bare. In the equation, * marks a group on the surface.", "molecules": ["dichlorosilane"], "series": [{"series": "dissociative adsorption, as the face changes (reaction: SiH₂Cl₂(g) → SiHCl₂* + H*; crystal: Si; cover of the other sites: none)", "what_changes": "the face", "here": "(001)-2×1 in a cell of four dimers, at the two atoms of one dimer (bare Si and bare Si)"}, {"series": "dissociative adsorption, as the reaction changes (crystal: Si; face: (001)-2×1 in a cell of four dimers; cover of the other sites: none; at the two atoms of one dimer (bare Si and bare Si))", "what_changes": "the reaction", "here": "SiH₂Cl₂(g) → SiHCl₂* + H*"}], "method": {"slab": "The slab has 7 atomic layers, and was built at the bulk's r²SCAN+rVV10 lattice constants. Its lowest two layers are held, as is the underside's ending of H. The top's reconstruction and cover were chosen, and weren't tested against others. For this record DFT relaxed all but the 32 held atoms of the slab's 72 (Si₅₆H₁₆), in a periodic cell of 10.87 by 10.87 Å at 90° (1.18 nm²) that is 27.5 Å high.", "dft": "Plane-wave PAW DFT in our DFT code, with a cutoff of 510 eV (around which the plane waves fade out), a 2×2 mesh of k-points shifted from Γ by 0.5 and 0.5 of a step, Gaussian smearing of 0.02 eV and a dipole correction. Each gas is one molecule in a box, at the same cutoff. Structures were converged on r²SCAN+rVV10's own forces, to 0.03 eV/Å unless a doubt says otherwise, by our optimiser, in which a learned potential only chooses the next point. Each energy is then a single point with a search for lower electronic states, magnetic ones included. The values in HSE06-D3(BJ), rev-vdW-DF2 and RPBE are such single points on r²SCAN+rVV10's structures, and not those methods' own minima or saddles. RPBE has no dispersion term, so can put a state that dispersion binds, as it does a large adsorbed molecule, far too high.", "search": "Paths were searched with the potential PET-MAD (PET-MAD-S 1.6, learned from r²SCAN without spin), with D3(BJ) added. From 2 choices of reacting atoms it relaxed 209 poses with the bonds half made, tried to climb from 28 of them to saddles, and drove the bonds from 20 other starts, and found 12 paths, repeats included. Some of those tries were on this slab with its other bare atoms of group IV capped by H, since the potential can let them catch the fragments. A saddle from there was only a first guess on the bare slab. 3 of the lowest paths were then tried in DFT. The record gives one that runs downhill from the gas if there is one, and otherwise the lowest, preferring those without side reactions. Each saddle has a negative curvature in DFT, and was followed down on both sides. A lower path, or another reaction altogether, may exist. Any barrier between the gas and the path's start wasn't searched for in DFT.", "zero_point_terms": "They are harmonic, from the vibrations of 11 atoms at and around the reacting bonds, with all the others held. Each is for r²SCAN+rVV10's own states, and needn't suit a method whose value is between others.", "warnings": "The optimiser's points go through the program's interface for dynamics, which can warn of a trajectory's energy whenever the search jumps to an unrelated structure. A real change of electronic state at a given structure shows against its single point, and is then listed as a doubt."}, "known_errors": ["This sort of step missed our check against measurements. Against 3 measured activation energies of hydrides' and HCl's sticking on Si(001) and Ge(001), with zero-point terms added and the lowest of our mechanisms for each, r²SCAN+rVV10 was off by 0.33 eV on average (98% of their mean size), and too low in each. On the same structures the error was 0.26 eV (77%) in HSE06-D3(BJ), 0.21 eV (62%) in rev-vdW-DF2, 0.19 eV (57%) in RPBE. An apparent activation energy of sticking is only a rough measure of the saddle's energy from the gas.", "In 94 random steps of this kind, a second search with two to four times the tries found a path more than 0.1 eV lower, or one with no barrier, in 6, where barriers averaged 1.0 eV. Six slower ones hadn't ended, and neither search can find a mechanism that wasn't among its routes.", "On our structures, mostly of non-metals, VASP's single points repeated 133 of r²SCAN+rVV10's barriers to 0.008 eV on average (1% of their mean size), and 159 reaction energies to 0.012 eV (1%). A finer k-mesh moved such values by under 0.01 eV on average (under 1%), and by 0.17 eV at most.", "Energies are electronic ones, extrapolated to no smearing, with no zero-point, thermal or entropy terms and no spin–orbit coupling. They hold for this slab and coverage, and the slab's size wasn't varied for this case."], "doubts": ["Some of these results are doubtful; see the notes after them."], "reacting_bonds": {"site_and_mechanism": "SiHCl₂ goes to a surface Si atom and H to the other", "bonds_to_form": ["Si73–Si8", "H76–Si6"], "bonds_to_break": ["Si73–H76"]}, "outcome": "One saddle was found on the path.", "values": [{"quantity": "barrier", "definition": "The energy of the saddle less that of the adsorbed complex. The path itself starts 0.11 eV above the latter, and no barrier between those two was calculated.", "eV": {"r²SCAN+rVV10": 0.34, "HSE06-D3(BJ)": 0.34, "rev-vdW-DF2": 0.37, "RPBE": 0.43}, "agreement": "The slab's 3 methods with dispersion span 0.03 eV, or 9% of r²SCAN+rVV10's value.", "zero_point_term_to_add_eV": {"r²SCAN+rVV10": -0.03}}, {"quantity": "saddle's energy from the gas", "definition": "The energy of the saddle less that of the reactants apart. It's negative where the saddle lies below the gas's level.", "eV": {"r²SCAN+rVV10": -0.12, "HSE06-D3(BJ)": -0.26, "rev-vdW-DF2": -0.07, "RPBE": 0.52}, "agreement": "The slab's 3 methods with dispersion agree on the sign, and span 0.19 eV, or 158% of r²SCAN+rVV10's value. RPBE, without dispersion, has the opposite sign to r²SCAN+rVV10.", "zero_point_term_to_add_eV": {"r²SCAN+rVV10": -0.01}}, {"quantity": "reverse barrier", "definition": "The energy of the saddle less that of the path's end.", "eV": {"r²SCAN+rVV10": 2.36, "HSE06-D3(BJ)": 2.36, "rev-vdW-DF2": 2.21, "RPBE": 2.13}, "agreement": "The slab's 3 methods with dispersion span 0.15 eV, or 6% of r²SCAN+rVV10's value.", "zero_point_term_to_add_eV": {"r²SCAN+rVV10": -0.03}}, {"quantity": "largest rise", "definition": "Each method's own largest rise from one state to a later one, between the reactants and the products, among the states that it calculated. In r²SCAN+rVV10 it's from the adsorbed complex to the saddle.", "eV": {"r²SCAN+rVV10": 0.34, "HSE06-D3(BJ)": 0.34, "rev-vdW-DF2": 0.37, "RPBE": 0.52}, "agreement": "The slab's 3 methods with dispersion span 0.03 eV, or 9% of r²SCAN+rVV10's value.", "zero_point_term_to_add_eV": {"r²SCAN+rVV10": -0.03}}, {"quantity": "adsorption energy", "definition": "The energy of the adsorbed complex less that of the reactants apart. It's negative where the gas binds, before it reacts. Only places near the reacting sites were searched.", "eV": {"r²SCAN+rVV10": -0.45, "HSE06-D3(BJ)": -0.59, "rev-vdW-DF2": -0.43, "RPBE": 0.09}, "agreement": "The slab's 3 methods with dispersion agree on the sign, and span 0.16 eV, or 36% of r²SCAN+rVV10's value. RPBE, without dispersion, has the opposite sign to r²SCAN+rVV10.", "zero_point_term_to_add_eV": {"r²SCAN+rVV10": 0.02}}, {"quantity": "reaction energy", "definition": "The energy of the path's end less that of the reactants apart. It's negative where the step releases energy. The product is the minimum in which this path ends, and may not be the lowest.", "eV": {"r²SCAN+rVV10": -2.48, "HSE06-D3(BJ)": -2.61, "rev-vdW-DF2": -2.27, "RPBE": -1.61}, "agreement": "The slab's 3 methods with dispersion agree on the sign, and span 0.34 eV, or 14% of r²SCAN+rVV10's value. RPBE, without dispersion, has the same sign as r²SCAN+rVV10.", "zero_point_term_to_add_eV": {"r²SCAN+rVV10": 0.02}}], "rate_constants": {"about": "log₁₀ of rates in s⁻¹ over one saddle at one site, by harmonic transition-state theory. Each takes its method's energies, and r²SCAN+rVV10's quantum vibrations of the atoms that the zero-point terms cover, with those under 50 cm⁻¹ raised to that. The spread is that of the methods with dispersion. It isn't the whole error, since tunnelling, other paths, anharmonic motion and the other atoms' entropy are left out. None is given where a barrier is too low for the theory, or from a molecule that the method binds by under 3kT. They haven't been checked against measurements, and aren't rates of growth or etching.", "tables": [{"of": "From the gas over the saddle. It's for a free site and an ideal gas at 1 Torr, and holds while adsorbed molecules mostly desorb again. None is given where they would mostly fill the site.", "rates": [{"celsius": 400, "log10_per_second": {"r²SCAN+rVV10": 1.9, "HSE06-D3(BJ)": 2.9, "rev-vdW-DF2": 1.5, "RPBE": -2.9}, "spread_in_decades": 1.4}, {"celsius": 600, "log10_per_second": {"r²SCAN+rVV10": 1.9, "HSE06-D3(BJ)": 2.7, "rev-vdW-DF2": 1.6, "RPBE": -1.8}, "spread_in_decades": 1.1}, {"celsius": 800, "log10_per_second": {"r²SCAN+rVV10": 1.9, "HSE06-D3(BJ)": 2.6, "rev-vdW-DF2": 1.7, "RPBE": -1.1}, "spread_in_decades": 0.9}, {"celsius": 1000, "log10_per_second": {"r²SCAN+rVV10": 2.0, "HSE06-D3(BJ)": 2.5, "rev-vdW-DF2": 1.8, "RPBE": -0.6}, "spread_in_decades": 0.7}]}, {"of": "From the adsorbed complex over the saddle. The molecule can desorb instead, so this doesn't rank gases by how readily they react.", "rates": [{"celsius": 400, "log10_per_second": {"r²SCAN+rVV10": 10.1, "HSE06-D3(BJ)": 10.1, "rev-vdW-DF2": 9.8, "RPBE": null}, "spread_in_decades": 0.3}, {"celsius": 600, "log10_per_second": {"r²SCAN+rVV10": 10.6, "HSE06-D3(BJ)": 10.6, "rev-vdW-DF2": 10.4, "RPBE": null}, "spread_in_decades": 0.2}, {"celsius": 800, "log10_per_second": {"r²SCAN+rVV10": 10.9, "HSE06-D3(BJ)": 10.9, "rev-vdW-DF2": 10.8, "RPBE": null}, "spread_in_decades": 0.1}, {"celsius": 1000, "log10_per_second": {"r²SCAN+rVV10": 11.2, "HSE06-D3(BJ)": 11.2, "rev-vdW-DF2": 11.0, "RPBE": null}, "spread_in_decades": 0.2}]}, {"of": "Backwards from the path's end over the saddle.", "rates": [{"celsius": 400, "log10_per_second": {"r²SCAN+rVV10": -4.3, "HSE06-D3(BJ)": -4.3, "rev-vdW-DF2": -3.2, "RPBE": -2.6}, "spread_in_decades": 1.1}, {"celsius": 600, "log10_per_second": {"r²SCAN+rVV10": -0.3, "HSE06-D3(BJ)": -0.3, "rev-vdW-DF2": 0.6, "RPBE": 1.0}, "spread_in_decades": 0.9}, {"celsius": 800, "log10_per_second": {"r²SCAN+rVV10": 2.2, "HSE06-D3(BJ)": 2.2, "rev-vdW-DF2": 2.9, "RPBE": 3.3}, "spread_in_decades": 0.7}, {"celsius": 1000, "log10_per_second": {"r²SCAN+rVV10": 3.9, "HSE06-D3(BJ)": 4.0, "rev-vdW-DF2": 4.5, "RPBE": 4.8}, "spread_in_decades": 0.6}]}]}, "notes": ["HSE06-D3(BJ)'s values are less sure, since the program warned of the surface before the step, the saddle, the path's end and the adsorbed complex (dispersion reference change)."], "states": {"about": "All of these are r²SCAN+rVV10's, unless a key names another method. An atom's number is its place in the cell, and a bonded neighbour is any atom within about 1.3 times the sum of the covalent radii, which at a saddle can be a mere contact. Energies count from the surface before the step, with any arriving gas far away. An imaginary wavenumber is from DFT's curvature along a direction that the optimiser's model gave, so its size is a lower limit. Stiff vibrations are the harmonic ones above 1300 cm⁻¹, of the atoms around the reacting bonds alone. Bader's charges are left out where their basins were doubtful, and on a slab with covalent bonds between like atoms, where their signs can mislead. Löwdin's are on another scale, and are too positive by the electrons that their orbitals miss, as their mean shows. A slab's gap and edges are those of the whole thin slab at its k-points, surface states and underside included, so they aren't the material's own. Those points omit Γ, so they can overstate even the slab's gap, and serve only to compare states. Where a molecule has no bound empty level, its LUMO is a state of its box. The dipole is the whole cell's, and is positive where its positive end is on top.", "in_order": [{"state": "the surface before the step", "is": "a minimum", "bonded_neighbours_Å": {"Si6": "Si13 2.33, Si12 2.33, Si8 2.34", "Si8": "Si6 2.34, Si14 2.38, Si16 2.38"}, "loewdin_charges_e": {"Si6": 0.24, "Si8": -0.12, "mean of all atoms": 0.04}, "gap_eV": {"r²SCAN+rVV10": 0.45, "HSE06-D3(BJ)": 0.8}, "band_edges_from_the_vacuum_eV": {"r²SCAN+rVV10": {"highest_filled": -5.34, "lowest_empty": -4.9}, "HSE06-D3(BJ)": {"highest_filled": -5.5, "lowest_empty": -4.7}}, "dipole_e_Å": -0.16}, {"state": "the arriving gas", "is": "a molecule of SiH₂Cl₂", "lengths_Å": {"Si73–H76": 1.47}, "stiff_vibrations_per_cm": [2268, 2280], "bonded_neighbours_Å": {"Si73": "H76 1.47, H77 1.47, Cl74 2.04, Cl75 2.04", "H76": "Si73 1.47"}, "loewdin_charges_e": {"Si73": 0.97, "H76": -0.08, "mean of all atoms": 0.07}, "homo_lumo_gap_eV": {"r²SCAN+rVV10": 7.38, "HSE06-D3(BJ)": 8.03}}, {"state": "the adsorbed complex", "is": "a minimum off the path, the lowest that was found with the gas whole, which may lie at another site", "energy_eV": -0.45, "lengths_Å": {"Si73–H76": 1.47, "Cl75–Si6": 2.54, "Si73–Si8": 3.51}, "stiff_vibrations_per_cm": [2287, 2322], "bonded_neighbours_Å": {"Si6": "Si12 2.35, Si13 2.35, Si8 2.39, Cl75 2.54", "Si8": "Si16 2.39, Si14 2.39, Si6 2.39", "Si73": "H76 1.47, H77 1.47, Cl74 2.04, Cl75 2.11", "Cl75": "Si73 2.11, Si6 2.54", "H76": "Si73 1.47"}, "loewdin_charges_e": {"Si6": 0.26, "Si8": -0.21, "Si73": 0.93, "Cl75": -0.1, "H76": -0.05, "mean of all atoms": 0.04}, "gap_eV": {"r²SCAN+rVV10": 0.57, "HSE06-D3(BJ)": 0.93}, "dipole_e_Å": 0.13, "other_bonds_since_the_reactants": "Si6–Cl75 formed"}, {"state": "the path's start", "is": "a minimum", "energy_eV": -0.34, "lengths_Å": {"Si73–Si8": 4.01, "H76–Si6": 1.94, "Si73–H76": 1.53}}, {"state": "the saddle", "is": "a saddle", "energy_eV": -0.12, "lengths_Å": {"Si73–Si8": 3.06, "H76–Si6": 1.7, "Si73–H76": 1.61}, "angles_deg": {"H76–Si73–Si8": 75, "Si73–H76–Si6": 126}, "imaginary_wavenumber_per_cm": 167, "stiff_vibrations_per_cm": [1625, 2232], "bonded_neighbours_Å": {"Si6": "H76 1.70, Si12 2.36, Si13 2.36, Si8 2.38", "Si8": "Si14 2.37, Si16 2.37, Si6 2.38", "Si73": "H77 1.48, H76 1.61, Cl75 2.03, Cl74 2.03", "H76": "Si73 1.61, Si6 1.70"}, "loewdin_charges_e": {"Si6": 0.24, "Si8": -0.18, "Si73": 0.96, "H76": -0.09, "mean of all atoms": 0.04}, "gap_eV": {"r²SCAN+rVV10": 0.59, "HSE06-D3(BJ)": 0.95}, "dipole_e_Å": 0.03}, {"state": "the path's end", "is": "a minimum", "energy_eV": -2.48, "lengths_Å": {"Si73–Si8": 2.33, "H76–Si6": 1.49, "Si73–H76": 3.9}, "stiff_vibrations_per_cm": [2158, 2234], "bonded_neighbours_Å": {"Si6": "H76 1.49, Si12 2.36, Si13 2.36, Si8 2.40", "Si8": "Si73 2.33, Si16 2.36, Si14 2.36, Si6 2.40", "Si73": "H77 1.48, Cl74 2.06, Cl75 2.07, Si8 2.33", "H76": "Si6 1.49"}, "loewdin_charges_e": {"Si6": 0.16, "Si8": 0.0, "Si73": 0.81, "H76": -0.04, "mean of all atoms": 0.04}, "gap_eV": {"r²SCAN+rVV10": 0.65, "HSE06-D3(BJ)": 1.01}, "dipole_e_Å": -0.14}]}, "structures": {"about": "Positions in Å of the reacting groups and the atoms that hold them, with the vacuum along +z. The slab is periodic in its plane, so two bonded atoms may be printed a cell apart. The minima and saddles are r²SCAN+rVV10's.", "the path's start": "Si6 6.12 6.11 14.63; Si8 7.73 7.73 15.30; Si12 6.95 4.09 13.79; Si13 4.09 6.95 13.79; Si14 9.35 6.80 13.81; Si16 6.80 9.35 13.81; Si73 5.57 5.55 17.88; Cl74 7.47 5.10 18.42; Cl75 5.05 7.42 18.43; H76 5.50 5.48 16.36; H77 4.63 4.56 18.43", "the saddle": "Si6 6.07 6.07 14.68; Si8 7.72 7.72 15.20; Si12 6.96 4.08 13.79; Si13 4.08 6.96 13.79; Si14 9.38 6.78 13.79; Si16 6.78 9.38 13.79; Si73 6.36 6.37 17.59; Cl74 8.26 5.78 18.02; Cl75 5.79 8.27 18.02; H76 5.70 5.70 16.29; H77 5.53 5.54 18.48", "the path's end": "Si6 5.90 5.88 14.97; Si8 7.59 7.58 14.95; Si12 6.92 4.11 13.80; Si13 4.12 6.92 13.80; Si14 9.41 6.73 13.73; Si16 6.74 9.42 13.75; Si73 8.40 8.15 17.06; Cl74 9.51 6.56 17.77; Cl75 9.64 9.80 16.90; H76 5.56 5.55 16.39; H77 7.40 8.48 18.09"}, "notes_on_the_results": {"doubts": ["One of the potential's lowest adsorbed complexes reacted as DFT relaxed it, by this step or another, so there may be a way with no barrier, or a deeper well before the saddle."]}, "run_times": ["relaxations with the learned potential PET-MAD and D3(BJ) (72 atoms): 24 s on 8 vCPUs (AMD EPYC).", "r²SCAN+rVV10 relaxation in our DFT code, with the learned potential PET-MAD choosing the steps, 5 runs (72 to 77 atoms): 47 to 119 s each on 16 vCPUs (AMD EPYC).", "r²SCAN+rVV10 single point in our DFT code, with a search for lower electronic states, 8 runs (72 to 77 atoms): 66 to 115 s each on 16 vCPUs (AMD EPYC).", "search for the step's paths with the learned potential PET-MAD and D3(BJ), 2 runs (77 to 83 atoms): 1,721 to 2,188 s each on 16 vCPUs (AMD EPYC).", "r²SCAN+rVV10 relaxation of a molecule in our DFT code, with the learned potential PET-MAD choosing the steps (5 atoms): 17 s on 8 vCPUs (AMD EPYC).", "r²SCAN+rVV10 single point of a molecule in our DFT code, with a search for lower electronic states (5 atoms): 21 s on 8 vCPUs (AMD EPYC).", "r²SCAN+rVV10 search for saddles and their ends in our DFT code, with the learned potential PET-MAD choosing the steps (77 atoms): 497 s on 16 vCPUs (AMD EPYC).", "rev-vdW-DF2 single point of a molecule in our DFT code, with a search for lower electronic states (5 atoms): 11 s on 8 vCPUs (AMD EPYC).", "RPBE single point of a molecule in our DFT code, with a search for lower electronic states (5 atoms): 7 s on 8 vCPUs (AMD EPYC).", "HSE06-D3(BJ) single point of a molecule in our DFT code, with a search for lower electronic states (5 atoms): 16 s on 8 vCPUs (AMD EPYC).", "rev-vdW-DF2 single point in our DFT code, with a search for lower electronic states (72 atoms): 64 s on 16 vCPUs (AMD EPYC).", "RPBE single point in our DFT code, with a search for lower electronic states (72 atoms): 32 s on 16 vCPUs (AMD EPYC).", "HSE06-D3(BJ) single point in our DFT code, with a search for lower electronic states (72 atoms): 20 s on one H200.", "rev-vdW-DF2 single points on 3 structures in our DFT code, with a search for lower electronic states (77 atoms): 295 s on 16 vCPUs (AMD EPYC).", "RPBE single points on 3 structures in our DFT code, with a search for lower electronic states (77 atoms): 207 s on 16 vCPUs (Intel Xeon).", "HSE06-D3(BJ) single points on 3 structures in our DFT code, with a search for lower electronic states (77 atoms): 50 s on one H200.", "r²SCAN+rVV10 force constants by finite differences in our DFT code, 4 runs (72 to 77 atoms): 234 to 691 s each on 16 vCPUs (AMD EPYC).", "r²SCAN+rVV10 force constants by finite differences in our DFT code (5 atoms): 58 s on 8 vCPUs (AMD EPYC)."]}